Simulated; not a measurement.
{"what": "Modifying a surface, as before an etch: added Cl, on a rearranged form of bare C54-TiSi₂(001)", "coverage": "18 Cl atoms in the cell, which is 11.5 per nm², or 9/4 for each (1×1) cell of the unreconstructed face", "series": "The coverage changes, through 1, 6, 8, 12, 18 and 24 in the cell.", "method": "Plane-wave PAW DFT in our DFT code, with a smooth cutoff centred on 570 eV, a Γ-centred 3×3 mesh, a dipole correction, and Gaussian smearing of 0.2 eV, extrapolated to zero. Slabs and gases were relaxed in r²SCAN+rVV10. RPBE and rev-vdW-DF2 are single points on the r²SCAN+rVV10 structures and lattice, and of those only rev-vdW-DF2 has dispersion. The cell keeps the untreated lattice, so a modified layer can be strained. Energies have no zero-point, thermal or spin–orbit terms, and none is a barrier. Each slab's energy had a search for lower electronic states, spin-polarised ones included. Each gas is the lowest of a few shapes, in each functional's own lowest spin, which needn't be the measured ground state.", "starting_surface": "Ti₃₂Si₆₄, over 156.7 Å². The slab was cut from the bulk crystal, with 4 atomic layers. The lowest 2 are held at the bulk's places. This four-layer slab takes a slight (2×1) distortion, which is calculated and not a measured one. All that, and any count in its name, describes the surface as it was first made. A further search with nothing added, on learned potentials and then in DFT, found a rearranged form, which is the start here. Its energy against the first, in eV a cell, is -1.05 in r²SCAN+rVV10, -0.67 in RPBE and -0.69 in rev-vdW-DF2. Back bonds broken: 12 Si–Ti and 5 Si–Si. New ones: 1 Ti–Ti, 6 Si–Si and 7 Si–Ti. Atoms other than H, N, O, S and halogens that lie over 1.2 Å from the first places that they best match: 5 Si (up to 3.8 Å; 1 lifted, by up to 1.5) and 2 Ti (up to 3.9 Å). Its top, from which heights count, lies 1.5 Å above the first form's. A real surface needn't have this form.", "search": "Basin hopping with short anneals, on the learned potentials PET-MAD-XS and PET-MAD-S (1.6), which have no spin, tried 12,929 structures, with the added atoms on the surface, in its bonds and beneath it. From the lowest, 400 more were tried on another learned potential. The lowest from a search that began on the surface as it was first made was a start and a candidate too. The lowest structures at a neighbouring coverage (after a further search) and with other added elements were also tried here, first on a learned potential. The surface's own atoms could move, but none was added or lost. A structure didn't count if a molecule had come off, if two like added atoms had bonded, if one lay among the held atoms, or if it stood over 6 Å above the starting top. DFT calculated 21 of them and relaxed 4, with PET-MAD-S choosing the optimiser's steps. DFT ranked them without spin, apart from the few that had a search for lower states, and then tried 19 of the others again with spin. The lowest in this cell needn't be the real surface's form, nor one that it can reach.", "known_errors": "This surface's values haven't been checked against measurements. On elemental metals, r²SCAN+rVV10 overbound 14 measured adatoms by a mean 12% of their bonds (0.41 eV), and RPBE erred by 5%. Against nine measured enthalpies of reactions among main-group gases, the bare electronic energies were off by a mean 2% (0.16 eV) in r²SCAN+rVV10, 8% in RPBE, 5% in rev-vdW-DF2 and 2% in HSE06. Against four of tungsten's fluorides, which also lack spin–orbit coupling, r²SCAN+rVV10 overbound by a mean 7% (0.9 eV). Removal energies haven't been checked against measurements, and aren't etch rates. They can jump by several eV between coverages, with how well the hole heals. Of about 1,600 whose remaining atoms another calculation also reached, a fifth were over 10% lower with the rest in its lowest known form. RPBE's removal energies can be far below the others'. In one test each on Si, TiN and HfO₂, relaxing the slabs in RPBE at its own volume raised them by 1, 5 and 19% (up to 0.65 eV), which closed under a fifth of that difference. A second search, twice as hard and from another seed, ended over 0.05 eV a cell above or below the first in 3 of 78 plain overlayers, and in 33 of 76 rebuilt layers. Those 33 differed by a median 3% of the mean reaction energy (0.04 eV), and four by over 10%. On the same structures and one k-point, VASP differed from our DFT code by a mean 0.7% in both 173 reaction energies (0.01 eV) and 100 removal energies (0.03 eV). Lower structures can still have been missed. A rebuilt layer's shift of levels depends on the structure that its search ended in, which all the methods share. In 76 such layers a second search moved it by a mean 22% (0.24 eV) in r²SCAN+rVV10, and by up to 2 eV, with a change of sign. It moved 78 plain overlayers' shifts by a mean 4%, and seven of those by 0.05 to 0.5 eV.", "lowest_structure_in_r²SCAN+rVV10": "Back bonds broken in the cell: 34. Added atoms that lie beneath a neighbour: 2. Atoms other than H, N, O, S and halogens that lie over 1.2 Å from the starting places that they best match: 8 Si (up to 5.0 Å; 2 lifted by over 1.5 Å, and at most 2.1) and 2 Ti (up to 5.7 Å; 2 lifted by over 1.5 Å, and at most 4.9). With so many moved, another matching of the atoms could give far fewer broken and new bonds. New bonds among the surface's own atoms: 6 Si–Ti and 15 Si–Si. These changes count from the rearranged start. Of the back bonds of the surface as it was first made it breaks fewer (33), so some may only undo that rearrangement.", "reaction_energies_eV (negative is downhill)": [{"reaction": "1/2 Cl₂(g) → Cl(surface)", "mean_from_the_starting_surface": {"r²SCAN+rVV10": -2.24, "RPBE": -1.72, "rev-vdW-DF2": -2.07}, "methods_on_its_sign": "they agree", "mean_from_12_to_18_in_the_cell": {"r²SCAN+rVV10": -1.8, "RPBE": -1.37, "rev-vdW-DF2": -1.57}}, {"reaction": "Cl(g) → Cl(surface)", "mean_from_the_starting_surface": {"r²SCAN+rVV10": -3.55, "RPBE": -3.01, "rev-vdW-DF2": -3.49}, "methods_on_its_sign": "they agree"}, {"reaction": "HCl(g) → Cl(surface) + 1/2 H₂(g)", "mean_from_the_starting_surface": {"r²SCAN+rVV10": -1.28, "RPBE": -0.81, "rev-vdW-DF2": -1.21}, "methods_on_its_sign": "they agree"}], "taking_off_an_atom": {"about": "The energy to take one atom of the surface into the gas, alone or with ligands from within 5 Å. PET-MAD-S ranked up to 12 unlike atoms that have enough within that reach, mostly with only their own and the nearest others, and DFT relaxed what the easiest of those left behind. That had no further search, so each value is an upper bound on its reaction's energy in this cell. A lone atom was taken from a modified site. Bonds and moves are net changes, since a like atom can drop into the hole. Only these products were tried.", "from_this_surface": [{"leaves_as": "TiCl₃(g)", "its_unpaired_electrons_in_r²SCAN+rVV10": 1, "energy_eV": {"r²SCAN+rVV10": 2.04, "RPBE": 1.05, "rev-vdW-DF2": 2.09}, "methods_on_the_sign": "they agree", "bonds_cut": {"Ti–Cl": 2}, "net_bonds_gained_by_the_rest": {"Ti–Cl": -1}, "its_ligands": "It had 3 of its 3 ligands already.", "atoms_tried": 2, "largest_move_of_the_rest_Å": 0.64}, {"leaves_as": "TiCl₄(g)", "its_unpaired_electrons_in_r²SCAN+rVV10": 0, "energy_eV": {"r²SCAN+rVV10": 0.59, "RPBE": -0.62, "rev-vdW-DF2": 0.48}, "methods_on_the_sign": "they disagree, though the two with dispersion agree", "bonds_cut": {"Ti–Cl": 2}, "its_ligands": "It had 4 of its 4 ligands already.", "atoms_tried": 2, "largest_move_of_the_rest_Å": 0.87}, {"leaves_as": "SiCl₄(g)", "its_unpaired_electrons_in_r²SCAN+rVV10": 0, "energy_eV": {"r²SCAN+rVV10": 1.36, "RPBE": -0.03, "rev-vdW-DF2": 1.25}, "methods_on_the_sign": "too near zero to tell", "bonds_cut": {"Si–Si": 1, "Ti–Cl": 1, "Si–Cl": 1}, "its_ligands": "It had 3 of its 4 ligands, and took 1 from other atoms.", "atoms_tried": 3, "largest_move_of_the_rest_Å": 0.44}], "from_the_starting_surface": [{"leaves_as": "Ti(g)", "its_unpaired_electrons_in_r²SCAN+rVV10": 4, "energy_eV": {"r²SCAN+rVV10": 6.74, "RPBE": 6.46, "rev-vdW-DF2": 7.1}, "methods_on_the_sign": "they agree", "bonds_cut": {"Ti–Ti": 1, "Si–Ti": 6}, "atoms_tried": 8, "largest_move_of_the_rest_Å": 0.59}]}, "the_modified_layer": {"about": "All in r²SCAN+rVV10, as means over each group. For the surface's own atoms, two numbers are the values before and after the modification. Bonds are judged by distance. A back bond joins two of the starting surface's atoms, other than H and terminal groups, and counts as broken once it's 25% longer or another atom has gone into it. ICOHP (more negative for a stronger covalent bond, and not a bond energy) and the bond order ICOBI come from our DFT code's own, still provisional projection, and compare only between bonds of the same elements. Bader's charges are left out where their basins are in doubt. Löwdin's depend on the projection, and show only trends.", "added_atoms": [{"atoms": "5 Cl, bonded to 2 Ti", "height_over_those_Å": 1.32, "Bader_charge_e": -0.65, "Löwdin_charge_e": -0.28, "Cl–Ti": {"length_Å": 2.439, "range_Å": [2.37, 2.58], "ICOHP_eV": -2.75, "ICOBI": 0.47}}, {"atoms": "4 Cl, bonded to 1 Si", "height_over_those_Å": 1.01, "Bader_charge_e": -0.75, "Löwdin_charge_e": -0.2, "Cl–Si": {"length_Å": 2.052, "range_Å": [2.03, 2.08], "ICOHP_eV": -7.19, "ICOBI": 0.88}}, {"atoms": "4 Cl, bonded to 1 Ti", "height_over_those_Å": 1.61, "Bader_charge_e": -0.54, "Löwdin_charge_e": -0.27, "Cl–Ti": {"length_Å": 2.217, "range_Å": [2.18, 2.25], "ICOHP_eV": -4.68, "ICOBI": 0.98}}, {"atoms": "3 Cl, bonded to 1 Si and 1 Ti", "height_over_those_Å": 1.62, "Bader_charge_e": -0.73, "Löwdin_charge_e": -0.14, "Cl–Ti": {"length_Å": 2.527, "range_Å": [2.48, 2.59], "ICOHP_eV": -2.12, "ICOBI": 0.35}, "Cl–Si": {"length_Å": 2.181, "range_Å": [2.15, 2.21], "ICOHP_eV": -5.32, "ICOBI": 0.65}}, {"atoms": "1 Cl, bonded to 1 Ti, with at least one of those over 0.6 Å above it", "height_over_those_Å": -0.79, "Bader_charge_e": -0.51, "Löwdin_charge_e": -0.25, "Cl–Ti": {"length_Å": 2.191, "ICOHP_eV": -4.81, "ICOBI": 1.09}}, {"atoms": "1 Cl, bonded to 2 Ti, with at least one of those over 0.6 Å above it", "height_over_those_Å": -1.1, "Bader_charge_e": -0.63, "Löwdin_charge_e": -0.29, "Cl–Ti": {"length_Å": 2.478, "range_Å": [2.43, 2.53], "ICOHP_eV": -2.44, "ICOBI": 0.46}}], "lowest_and_highest_added_atom_over_the_starting_top_Å": [-1.24, 5.4], "mean_distance_to_the_nearest_like_added_atom_Å": {"Cl": 3.3}, "the_surface's_atoms": [{"atoms": "4 Si, bonded to 1 Cl of the added atoms", "rise_Å": 0.21, "Bader_charge_e": [-0.55, 0.25], "change_of_Löwdin_charge_e": 0.4, "back_bonds_an_atom": {"before": 5.0, "kept": 2.8, "broken": 2.2, "new": {"Si": 1.5, "Ti": 0.5}}, "kept_back_bonds": {"to": "Si, Ti", "length_Å": [2.56, 2.652], "ICOHP_eV": [-3.22, -2.46], "ICOBI": [0.535, 0.406]}}, {"atoms": "1 lifted Si, bonded to 3 Cl of the added atoms", "rise_Å": 2.14, "Bader_charge_e": [-0.29, 2.14], "change_of_Löwdin_charge_e": 1.22, "back_bonds_an_atom": {"before": 4.0, "kept": 0.0, "broken": 4.0, "new": {"Si": 1.0}}}, {"atoms": "6 Ti, bonded to 1 Cl of the added atoms", "rise_Å": 0.08, "Bader_charge_e": [1.26, 1.36], "change_of_Löwdin_charge_e": 0.04, "back_bonds_an_atom": {"before": 7.8, "kept": 6.7, "broken": 1.2, "new": {"Si": 1.0}}, "kept_back_bonds": {"to": "Si", "length_Å": [2.653, 2.687], "ICOHP_eV": [-1.76, -1.62], "ICOBI": [0.348, 0.32]}}, {"atoms": "2 Ti, bonded to 2 Cl of the added atoms", "rise_Å": 0.01, "Bader_charge_e": [1.26, 1.43], "change_of_Löwdin_charge_e": 0.05, "back_bonds_an_atom": {"before": 6.0, "kept": 4.0, "broken": 2.0, "new": {"Si": 1.0}}, "kept_back_bonds": {"to": "Si", "length_Å": [2.594, 2.683], "ICOHP_eV": [-1.99, -1.73], "ICOBI": [0.419, 0.375]}}, {"atoms": "2 lifted Ti, bonded to 5 Cl of the added atoms", "rise_Å": 3.63, "Bader_charge_e": [1.18, 1.87], "change_of_Löwdin_charge_e": 0.4, "back_bonds_an_atom": {"before": 7.0, "kept": 0.5, "broken": 6.5}, "kept_back_bonds": {"to": "Si", "length_Å": [2.591, 2.49], "ICOHP_eV": [-2.27, -2.64], "ICOBI": [0.476, 0.644]}}], "broken_back_bonds_in_the_cell": 34}, "levels_eV": {"work_function_before_and_after": {"r²SCAN+rVV10": [4.5, 5.41], "RPBE": [4.3, 5.23], "rev-vdW-DF2": [4.58, 5.47]}, "its_change": {"r²SCAN+rVV10": 0.9, "RPBE": 0.93, "rev-vdW-DF2": 0.89}}, "other_structures": {"others_that_r²SCAN+rVV10_relaxed_to_within_0.01_to_0.2_eV_a_cell": 1, "some_with_other_sites_or_bonds (which needn't be the next lowest)": [{"r²SCAN+rVV10_energy_above_this_one_eV_a_cell": 0.2, "added_atoms": "6 Cl bonded to 1 Si; 4 Cl bonded to 1 Ti; 4 Cl bonded to 2 Ti; 3 Cl bonded to 1 Si and 1 Ti; 1 Cl bonded to 1 Si and 1 Ti, with at least one of those over 0.6 Å above it. Broken bonds of the surface's own: 26. New ones: 18."}]}, "structure": {"about": "Relaxed in r²SCAN+rVV10, in Cartesian Å, and without its 48 deepest atoms.", "cell": [[12.547, 0.0, 0.0], [-1.763, 12.492, 0.0], [0.0, 0.0, 26.0]], "added": ["Cl 7.08 1.43 15.38", "Cl 9.51 0.30 13.38", "Cl 7.51 3.77 13.24", "Cl 0.98 10.69 13.15", "Cl 3.08 8.13 12.94", "Cl 6.05 0.11 12.46", "Cl -0.13 7.69 12.30", "Cl 6.09 6.29 11.67", "Cl 9.43 5.41 10.94", "Cl 5.14 3.28 10.89", "Cl 8.28 2.00 10.88", "Cl 10.11 10.07 10.79", "Cl 11.67 1.44 10.65", "Cl 6.43 9.65 10.47", "Cl 2.37 0.01 10.12", "Cl 0.62 5.12 10.02", "Cl 5.78 0.63 8.81", "Cl 2.88 2.76 8.74"], "others": ["Ti 7.63 1.40 13.25", "Si 1.43 9.00 12.11", "Ti 7.34 4.23 10.71", "Si 1.99 9.41 9.88", "Si 5.18 6.30 9.73", "Si 3.54 7.85 9.10", "Si 11.61 0.75 8.68", "Ti 10.25 10.05 8.55", "Ti 5.04 3.89 8.53", "Ti 6.02 8.60 8.53", "Ti 9.46 5.44 8.50", "Ti 1.20 6.96 8.41", "Ti 2.19 11.68 8.39", "Si -0.69 12.08 8.38", "Si 6.98 5.99 8.36", "Si 7.72 3.54 8.35", "Si 0.27 9.41 8.35", "Si 11.08 7.61 8.32", "Si 8.63 7.91 8.29", "Si 10.19 2.97 8.25", "Si -0.59 4.67 8.25", "Si 3.30 5.67 8.07", "Si 4.00 10.01 8.06", "Si 8.31 11.62 7.98", "Si 8.04 2.07 6.40", "Ti 6.16 0.06 6.37", "Ti 2.78 3.07 6.36", "Si 0.92 1.09 6.35", "Ti 3.63 7.79 6.35", "Si 0.09 3.47 6.34", "Ti 8.11 9.38 6.31", "Ti 0.01 10.92 6.31", "Ti 10.76 1.50 6.30", "Si 6.33 7.28 6.29", "Si 0.95 8.32 6.29", "Si 5.52 9.91 6.28", "Ti -0.85 6.23 6.27", "Si 1.76 5.67 6.26", "Si 10.78 8.82 6.25", "Si 9.96 11.38 6.25", "Si 8.99 6.75 6.24", "Si 5.51 2.66 6.24", "Si 4.59 5.16 6.22", "Si 9.93 4.18 6.22", "Ti 7.21 4.72 6.22", "Si 3.45 0.51 6.22", "Si 2.65 10.42 6.21", "Si 6.99 12.19 6.20"]}, "run_times": ["r²SCAN+rVV10 relaxation of the starting surface in our DFT code, with other functionals' single points, 2 runs (96 atoms): 1,681 to 2,673 s each on 16 vCPUs (AMD EPYC, Intel Xeon).", "r²SCAN+rVV10 relaxations of a gas in our DFT code, with other functionals' single points, 8 runs (1 to 5 atoms): 29 to 550 s each on 8 vCPUs (AMD EPYC, Intel Xeon).", "r²SCAN+rVV10 relaxations with the treatment undone, in our DFT code (96 atoms): 301 s on 32 vCPUs (AMD EPYC 9755).", "r²SCAN+rVV10 relaxations of the surfaces that products leave behind, in our DFT code, with other functionals' single points, 2 runs (95 to 109 atoms): 4,772 to 6,530 s each on 32 vCPUs (Intel Xeon).", "basin hopping on the learned potentials PET-MAD-XS and PET-MAD-S (1.6), 3 runs (114 atoms): 3,503 to 3,741 s each on 16 vCPUs (AMD EPYC, Intel Xeon).", "random changes to structures, with no calculation, 2 runs: 6 to 9 s each on 4 vCPUs (AMD EPYC, Intel Xeon).", "relaxations with a learned potential, and not DFT, 6 runs (114 atoms): 2 to 43 s each on one shared H100.", "r²SCAN+rVV10 relaxations of a coverage's candidates in our DFT code, with other functionals' single points, 2 runs (114 atoms): 4,322 to 5,532 s each on 32 vCPUs (Intel Xeon).", "a look for atoms to remove, on the learned potential PET-MAD-S (1.6): 47 s on 32 vCPUs (AMD EPYC 9755)."]}